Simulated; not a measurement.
{"series": "The W adatom on WSi2 (C11b)", "what_changes": "the face", "about": "These values are gathered from the members' own records, and the series may have further members that aren't given here. A pair of members is compared in the methods that have both. The methods disagree on it if two put it in opposite orders, each by more than any stated margin, and it's otherwise too close to tell if one is within that margin. Signs are counted likewise. A percentage is null where the mean size is within the margin. Agreement between methods doesn't show that they're right.", "quantities": [{"quantity": "its migration barrier in the easiest direction, in eV", "methods_and_checks": ["Plane-wave DFT, on the structures of each member's meta-GGA, which began from a learned potential's search. PBEsol and RPBE are single points. A migration barrier is the highest saddle of the lowest route found on which the defect advances without end, over the lowest form that has the same atoms, which needn't lie on that route. The faces are bare and relaxed, and are ideal cuts unless a note says otherwise. A plane's energy here is the mean of an ideal cut's two sides, so a single face of another plane can be lower. This method missed its lab check. The main method differed from 11 measured barriers of a metal's own adatom, on faces of Al, Cu, Ir, Rh and W, by 22% on average (9 too high), and gave no value for 1 more. Our limit for passing is 20%. Vacancies, formation energies and compounds' faces are unchecked."], "members": [{"member": "(001)"}, {"member": "(101)", "note": "Its cell has 80 sites. The search found other magnetic states, lower by up to 0.08 eV in r²SCAN. Their energies are used, but their structures weren't relaxed again. r²SCAN tends to overstate metals' magnetism. In r²SCAN the Si adatom on (101) forms for under 0.15 eV, so in equilibrium this face wouldn't stay as it was cut.", "r²SCAN": 0.97, "PBEsol": 0.94, "RPBE": 0.87}, {"member": "(103)", "note": "Its cell has 180 sites. In r²SCAN the W adatom on (103) rests at 0 K as W on Si's site and Si adatom, which is 0.37 eV lower, and its barrier counts from there. From the route's own lowest form its barrier is 0.35 eV in r²SCAN. The potential's search left paths untried or unsettled that might be lower across [010]. From r²SCAN with 105 sites to r²SCAN with the 180 that are used, its barrier across [010] goes from 1.57 to 1.73 eV. That may come from the cell, or from a form or route that one search missed. In r²SCAN the Si adatom on (103) forms for under 0.15 eV, so in equilibrium this face wouldn't stay as it was cut. In r²SCAN the W vacancy on (103) forms for under 0.15 eV, so in equilibrium this face wouldn't stay as it was cut.", "r²SCAN": 0.54, "PBEsol": 0.48, "RPBE": 0.49}, {"member": "(110)", "note": "Its cell has 120 sites. In r²SCAN the W adatom on (110) rests at 0 K as W on Si's site and Si adatom, which is 1.92 eV lower, and its barrier counts from there. From the route's own lowest form its barrier is 0.31 eV in r²SCAN. In r²SCAN the Si adatom on (110) forms for under 0.15 eV, so in equilibrium this face wouldn't stay as it was cut. In r²SCAN the W vacancy on (110) forms for under 0.15 eV, so in equilibrium this face wouldn't stay as it was cut.", "r²SCAN": 2.23, "PBEsol": 2.16, "RPBE": 2.09}, {"member": "(112)", "note": "Its cell has 168 sites. In r²SCAN the W adatom on (112) rests at 0 K as W on Si's site and Si adatom, which is 0.18 eV lower, and its barrier counts from there. Its face's top atoms have shifted, to a form that DFT puts under the ideal cut. The potential's search left paths untried or unsettled that might be lower. Its lowest form, or one on its route, disturbs atoms half a cell apart, and so feels its own image. A larger cell could change its energies by more than in our tests. No wider cell was run, for its cost. The search found other magnetic states, lower by up to 0.14 eV in r²SCAN. Their energies are used, but their structures weren't relaxed again. r²SCAN tends to overstate metals' magnetism. In r²SCAN the Si adatom on (112) forms for under 0.15 eV, so in equilibrium this face wouldn't stay in this form.", "r²SCAN": 1.44, "PBEsol": 1.32, "RPBE": 1.29}]}, {"quantity": "its activation energy in the easiest direction, with its effective formation from the bulk at the exact composition, in eV", "methods_and_checks": ["Plane-wave DFT, on the structures of each member's meta-GGA, which began from a learned potential's search. PBEsol and RPBE are single points. A migration barrier is the highest saddle of the lowest route found on which the defect advances without end, over the lowest form that has the same atoms, which needn't lie on that route. The faces are bare and relaxed, and are ideal cuts unless a note says otherwise. A plane's energy here is the mean of an ideal cut's two sides, so a single face of another plane can be lower. This method missed its lab check. The main method differed from 11 measured barriers of a metal's own adatom, on faces of Al, Cu, Ir, Rh and W, by 22% on average (9 too high), and gave no value for 1 more. Our limit for passing is 20%. Vacancies, formation energies and compounds' faces are unchecked."], "members": [{"member": "(001)"}, {"member": "(101)", "note": "Its cell has 80 sites. The search found other magnetic states, lower by up to 0.08 eV in r²SCAN. Their energies are used, but their structures weren't relaxed again. r²SCAN tends to overstate metals' magnetism. In r²SCAN the Si adatom on (101) forms for under 0.15 eV, so in equilibrium this face wouldn't stay as it was cut. This crystal has few states at its Fermi level, so its defects' energies settle slowly with the cell. ", "r²SCAN": 3.29, "PBEsol": 3.16, "RPBE": 2.99}, {"member": "(103)", "note": "Its cell has 180 sites. In r²SCAN the W adatom on (103) rests at 0 K as W on Si's site and Si adatom, which is 0.37 eV lower, and its barrier counts from there. From the route's own lowest form its barrier is 0.35 eV in r²SCAN. The potential's search left paths untried or unsettled that might be lower across [010]. From r²SCAN with 105 sites to r²SCAN with the 180 that are used, its barrier across [010] goes from 1.57 to 1.73 eV. That may come from the cell, or from a form or route that one search missed. In r²SCAN the Si adatom on (103) forms for under 0.15 eV, so in equilibrium this face wouldn't stay as it was cut. In r²SCAN the W vacancy on (103) forms for under 0.15 eV, so in equilibrium this face wouldn't stay as it was cut. This crystal has few states at its Fermi level, so its defects' energies settle slowly with the cell. ", "r²SCAN": 2.34, "PBEsol": 2.33, "RPBE": 2.06}, {"member": "(110)", "note": "Its cell has 120 sites. In r²SCAN the W adatom on (110) rests at 0 K as W on Si's site and Si adatom, which is 1.92 eV lower, and its barrier counts from there. From the route's own lowest form its barrier is 0.31 eV in r²SCAN. In r²SCAN the Si adatom on (110) forms for under 0.15 eV, so in equilibrium this face wouldn't stay as it was cut. In r²SCAN the W vacancy on (110) forms for under 0.15 eV, so in equilibrium this face wouldn't stay as it was cut. This crystal has few states at its Fermi level, so its defects' energies settle slowly with the cell. ", "r²SCAN": 4.11, "PBEsol": 4.03, "RPBE": 3.64}, {"member": "(112)", "note": "Its cell has 168 sites. In r²SCAN the W adatom on (112) rests at 0 K as W on Si's site and Si adatom, which is 0.18 eV lower, and its barrier counts from there. Its face's top atoms have shifted, to a form that DFT puts under the ideal cut. The potential's search left paths untried or unsettled that might be lower. Its lowest form, or one on its route, disturbs atoms half a cell apart, and so feels its own image. A larger cell could change its energies by more than in our tests. No wider cell was run, for its cost. The search found other magnetic states, lower by up to 0.14 eV in r²SCAN. Their energies are used, but their structures weren't relaxed again. r²SCAN tends to overstate metals' magnetism. In r²SCAN the Si adatom on (112) forms for under 0.15 eV, so in equilibrium this face wouldn't stay in this form. This crystal has few states at its Fermi level, so its defects' energies settle slowly with the cell. ", "r²SCAN": 4.02, "PBEsol": 3.78, "RPBE": 3.54}]}]}